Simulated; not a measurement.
{"formula": "Ba3In2P4", "space_group": "C2/c", "property": "surface energy and band edges", "of": {"face": "(0 0 1)", "terminations": ["In, with P at 0.12 Å beneath it as cut", "Ba, with In at 1.17 Å beneath it as cut"]}, "method": {"name": "r²SCAN+rVV10 on a slab", "program": "dft"}, "notes": ["The cut breaks 9.2 Ba–P (3.16 to 3.69 Å) and 2.6 In–P (2.57 Å) bonds per nm², for the two new faces together.", "The slab's two sides differ, so its energy and stress are their means, and any pair of numbers is in the order of the terminations.", "The slab is bare and stoichiometric. A learned potential (PET-OMat) chose its cut.", "The remaining notes are on the crystal's structure and ground state.", "The gap in r²SCAN+rVV10 is typically 20 to 30% too narrow, by our tests."], "caution": "Some of these results are doubtful; see the notes after them.", "values": {"mean_surface_energy_J_per_m2": null, "ionisation_energy_eV": null, "electron_affinity_eV": null}, "structure": {"cell": {"a": 14.012, "b": 10.871, "c": 7.07, "beta": 90.14}, "sites": [["Ba", "4e", 0, 0.0989, 0.25], ["Ba", "8f", 0.1225, 0.3705, 0.5438], ["In", "8f", 0.2037, 0.1224, 0.9158], ["P", "8f", 0.1162, 0.3253, 0.027], ["P", "8f", 0.1581, 0.0854, 0.568]], "relaxed_in": "r²SCAN+rVV10", "starting_structure": "a calculated one from the Materials Project", "slab": {"atoms": 54, "thickness_A": 21.2, "surface_cell": {"a": 8.87, "b": 8.87, "gamma": 104.4}}}, "ground_state": {"method": "r²SCAN+rVV10", "program": "dft", "energy_above_hull_meV_per_atom": 0, "magnetic_order": "none"}, "notes_on_the_results": {"notes": ["As cut, the slab has an electric field inside, from a polar cut or from charge that passes between its sides, and it wasn't relaxed. Another termination of this face needn't have one. Such a field tilts a slab's levels, and makes its energy depend on its thickness. So its figures are unreliable, and none is given as a value.", "The remaining notes are on the crystal's structure and ground state.", "Learned potentials relaxed some other structures of this formula and put them higher, and DFT didn't calculate them, so one may still be lower."], "on_the_method": {"known_error": "None applies, since it gives no value."}}, "run_times": {"this_property": ["The learned potential PET-OMat, first guess at the structure, which DFT may not use (18 atoms): 10 s on 4 vCPUs (AMD EPYC).", "The learned potential PET-OMat, screening and relaxations of candidate slabs, 3 runs (at most 128 atoms): from 68 s (1 face) to 8.8 min (13 faces) on 16 vCPUs (AMD EPYC), summing to 12 min.", "r²SCAN+rVV10 relaxation in a fixed cell, 8 runs (cell with vacuum): from 22 s (36 atoms, 6 k-points, 5 steps) to 2.2 min (108 atoms, 4 k-points, 5 steps) on 16 vCPUs (AMD EPYC), summing to 8.8 min.", "r²SCAN+rVV10 single point, 20 runs: from 10 s (18 atoms, 36 k-points) to 11 min (108 atoms, 28 k-points, cell with vacuum) on 16 vCPUs (AMD EPYC), summing to 30 min.", "r²SCAN+rVV10 single point, 2 runs (18 atoms): 16 s (3×3×3 k-mesh) and 23 s (32 k-points) on 4 vCPUs (AMD EPYC).", "r²SCAN+rVV10 single point with band energies, 5 runs: from 5 s (18 atoms, 36 k-points, bands at 1 k-point) to 6.2 min (108 atoms, 6 k-points, bands at 17 k-points, cell with vacuum) on 16 vCPUs (AMD EPYC), summing to 13 min.", "r²SCAN+rVV10 single point with band energies (18 atoms, 16 k-points, bands at 1 k-point): 17 s on 4 vCPUs (AMD EPYC).", "HSE06 single point with band energies (18 atoms, 36 k-points, bands at 3 k-points): 26 s on 32 vCPUs (AMD EPYC).", "HSE06 single point, 2 runs (72 atoms, 2 k-points, cell with vacuum): 18 to 47 min each on 32 vCPUs (AMD EPYC).", "HSE06 single point, 2 runs (36 atoms, 4 k-points, cell with vacuum): 8.0 to 17 min each on 16 vCPUs (AMD EPYC).", "Together these used 59 vCPU-hours.", "These runs were for 5 cuts of its faces together."]}}